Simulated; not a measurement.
{"formula": "K4La3US8", "space_group": "R-3m", "property": "altermagnetism and spin splitting", "method": {"name": "r²SCAN+rVV10", "program": "dft", "known_error": "Its classing of a given order agreed with a second analysis for all 137 antiferromagnets in our tests, so it is as sure as the calculated order and structure."}, "notes": ["These values belong to the calculated collinear order, which may well not be the real one, and another order would have others.", "The values leave out spin–orbit coupling.", "The remaining notes are on the crystal's structure and ground state.", "A partly filled 5f shell has several states in r²SCAN, and a calculation can end in one that is up to 0.1 eV per atom above the lowest, with another gap and another ranking of the magnetic orders.", "The moments on uranium are the spins alone, without the orbital moment, which opposes the spin and is usually as large or larger. The real moments on uranium, and their order, may be quite different, or they may vanish.", "r²SCAN puts the filled 5f levels of uranium too high and the empty ones too low, so the real gap may be much wider than r²SCAN's.", "With spin–orbit coupling a gap in r²SCAN+rVV10 is usually too narrow, so it needn't be nearer the real one than the gap without.", "r²SCAN+rVV10 can choose the wrong magnetic order, or give one to a crystal that really has none."], "caution": "The crystal's structure or ground state is in some doubt; see the notes after the results.", "values": {"is_altermagnet": false, "largest_spin_moment_within_a_sphere_μB": 2.55}, "structure": {"cell": {"a": 8.475, "c": 21.807}, "sites": [["K", "3a", 0, 0, 0], ["K", "9e", 0.5, 0, 0], ["La", "9d", 0.5, 0, 0.5], ["U", "3b", 0, 0, 0.5], ["S", "6c", 0, 0, 0.2378], ["S", "18h", 0.1634, 0.8366, 0.5702]], "relaxed_in": "r²SCAN+rVV10", "starting_structure": "a calculated one from the Alexandria database"}, "ground_state": {"method": "r²SCAN+rVV10", "program": "dft", "energy_above_hull_meV_per_atom": 4, "magnetic_order": "antiferromagnetic", "kind_of_order_is_decided_in_this_method": false}, "notes_on_the_results": {"notes": ["In the calculated order, spins are opposed in 2/3 of the U–U pairs at 8.48 Å and in 2/3 at 8.76 Å. The real crystal's pattern can be another.", "It isn't an altermagnet, since a translation takes one spin's atoms to the other's, which makes the two spins' bands the same at every k-point. None of the orders that were searched is one.", "The remaining notes are on the crystal's structure and ground state.", "The magnetic order is undecided, since the lowest states are too close to rank with confidence. The spins lie 8.5 Å or more apart and hardly couple, so they would be paramagnetic at all but the lowest temperatures.", "The gap depends on the order: in r²SCAN+rVV10 and on the same k-points, another state, with a net moment of 3.0 μB per formula unit, has a gap that is 0.10 eV narrower.", "The ground state's band edges weren't searched for again with spin–orbit coupling, so its gap with that may be too wide."]}}